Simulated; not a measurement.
{"formula": "Y2RuSn", "space_group": "P4/mmm", "property": "band gap", "method": {"name": "HSE06, without phonons or spin–orbit coupling", "program": "dft", "known_error": "In our tests HSE06 closed several narrow gaps, of up to 0.3 eV, and an optical one of 0.75 eV. A zero can also be false where the real crystal has a lower symmetry."}, "values": {"band_gap_eV": 0.0, "band_gap_with_spin_orbit_eV": null}, "structure": {"cell": {"a": 3.405, "c": 8.062}, "sites": [["Y", "2g", 0, 0, 0.2066], ["Ru", "1c", 0.5, 0.5, 0], ["Sn", "1d", 0.5, 0.5, 0.5]], "relaxed_in": "r²SCAN", "starting_structure": "a calculated one from the Alexandria database"}, "ground_state": {"method": "r²SCAN", "program": "dft", "energy_above_hull_meV_per_atom": 108, "band_gap_eV": 0.0, "band_gap_with_spin_orbit_eV": 0.0, "magnetic_order": "none"}, "notes_on_the_results": {"notes": ["HSE06 with spin–orbit coupling wasn't run, since so plain a metal would have no gap with it either."]}, "run_times": {"this_property": ["HSE06 single point with band energies (4 atoms, 144 k-points, bands at 7 k-points): 9 s on 16 vCPUs (AMD EPYC)."]}}